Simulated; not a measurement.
{"formula": "NiFeSnO4", "space_group": "Imma", "property": "magnetic ground state among collinear orders", "method": {"name": "r²SCAN+U (U = 2.4 eV on Ni and 2.5 eV on Fe)", "program": "dft", "known_error": "On oxides and halides with a U in our tests, it told rightly whether a magnet has a net moment or is an antiferromagnet in 158 of 184, missed measured ordered moments by 0.3 μB on average, and gave an order to 10 of 11 that really have none. Its competing phases and elements may have used any of our builds. Put on one zero, their energies agreed within 0.13 meV per atom in nine of ten, but about one magnetic run in fifty ended in another state."}, "notes": ["The moments are spins alone, and a site's is that within a sphere whose radius is about 0.4 of its atom's shortest bond.", "A label such as O1 counts that element's sites, in the structure's order.", "The values with spin–orbit coupling rest on a further run, with no atom moved and the spins started along c. All the others leave it out.", "In our tests on oxides, the gap in r²SCAN with a U missed measured ones by 0.5 eV on average, and was about as often too wide as too narrow."], "caution": "Some of these results are doubtful; see the notes after them.", "values": {"magnetic_order": "antiferromagnetic", "kind_of_order_is_decided_in_this_method": true, "net_moment_μB_per_formula_unit": 0.0, "site_moments_μB": {"Ni": [1.68, -1.68], "Fe": [3.33, -3.33], "O1": [0.03, -0.03], "O2": [0.06, -0.06]}, "with_spin_orbit": {"sizes_of_spin_moments_μB": {"Ni": 1.68, "Fe": 3.33}}, "without_it_on_the_same_k_points": {"sizes_of_spin_moments_μB": {"Ni": 1.68, "Fe": 3.33}}, "list_of_orders": [{"order": "the ground state's order (spins opposed in none of the Ni–Ni pairs at 3.04 Å, none of the Fe–Fe pairs at 3.55 Å, all of the Fe–Ni pairs at 3.61 Å and none at 3.69 Å)", "energy_meV_per_magnetic_atom": -27}, {"order": "Fe opposed to Ni (spins opposed in none of the Ni–Ni pairs at 3.04 Å, none of the Fe–Fe pairs at 3.55 Å, all of the Fe–Ni pairs at 3.61 Å and all at 3.69 Å)", "energy_meV_per_magnetic_atom": -25}, {"order": "spins opposed in half of the Ni–Ni pairs at 3.04 Å, half of the Fe–Fe pairs at 3.55 Å, 3/4 of the Fe–Ni pairs at 3.61 Å and 3/4 at 3.69 Å", "energy_meV_per_magnetic_atom": -22}, {"order": "spins opposed in all of the Ni–Ni pairs at 3.04 Å, all of the Fe–Fe pairs at 3.55 Å, half of the Fe–Ni pairs at 3.61 Å and half at 3.69 Å", "energy_meV_per_magnetic_atom": -16.9}, {"order": "parallel spins", "energy_meV_per_magnetic_atom": 0}]}, "structure": {"cell": {"a": 6.05, "b": 6.284, "c": 8.577}, "sites": [["Ni", "4c", 0.25, 0.25, 0.25], ["Fe", "4e", 0, 0.25, 0.6476], ["Sn", "4a", 0, 0, 0], ["O", "8h", 0, 0.0232, 0.2378], ["O", "8i", 0.229, 0.25, 0.0049]], "relaxed_in": "r²SCAN+U (U = 2.4 eV on Ni and 2.5 eV on Fe)", "starting_structure": "a calculated one from the Alexandria database"}, "ground_state": {"method": "r²SCAN+U", "program": "dft", "energy_above_hull_meV_per_atom": 34}, "notes_on_the_results": {"notes": ["By their coarse meshes of k-points, the list's energies can be several meV off.", "The lowest calculated mixture of competing phases rests on the fitted energy of Ni, with which that metal's compounds are usually off by 0.1 eV for each of its atoms, and seldom by over 0.3. Alloys and other metal-rich compounds of Ni are left out in r²SCAN+U, and one of them might lower the mixture.", "Spins are parallel out to 3.50 Å, and opposed in all of the Fe–Ni pairs at 3.60 Å and in none at 3.73 Å. The spins form alternating (010) layers, 3.1 Å apart.", "This is the lowest state found from 14 collinear starts. The list's distances and energies, per Ni or Fe atom, are from rougher runs with fewer k-points, on the structure relaxed from parallel spins. With the two compared states relaxed and with the full k-points, this state lies 30 meV per Ni or Fe atom below parallel spins. The list leaves out further states, from −19.1 up.", "The electrons with a U may settle in several states, and this is the lowest that a search found in this cell."]}}